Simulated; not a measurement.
{"formula": "AgCuZnSnSe4", "space_group": "I-4", "property": "second-order optical susceptibility", "method": {"name": "r²SCAN perturbation theory to third order, for the electrons at low frequency with the ions held, on the structure from r²SCAN+rVV10", "program": "The DFT code, with our own scripts for the figures over directions", "known_error": "The error of these figures isn't known, since our tests against measurement counted no such run."}, "notes": ["The response has local fields but no excitons, and keeps r²SCAN's own gap, which is about 0.1 eV on its k-mesh, though a mesh can miss the band edges.", "Copper's filled 3d levels lie too high in r²SCAN, which often makes the gap far too narrow, so the electrons' response may be several times too large.", "The values leave out spin–orbit coupling.", "The remaining notes are on the crystal's structure and ground state.", "r²SCAN+rVV10 puts Cu's and Ag's filled d levels too high, so such a compound's gap is typically 0.6 to 1.1 eV too narrow, and can close."], "caution": "Some of these results are doubtful; see the notes after them.", "structure": {"cell": {"a": 5.804, "c": 11.531}, "sites": [["Ag", "2a", 0, 0, 0], ["Cu", "2c", 0, 0.5, 0.25], ["Zn", "2b", 0, 0, 0.5], ["Sn", "2d", 0, 0.5, 0.75], ["Se", "8g", 0.2257, 0.2497, 0.3727]], "relaxed_in": "r²SCAN+rVV10", "starting_structure": "a calculated one from the Open Quantum Materials Database"}, "values": {"powder_d_pm_per_V": null, "largest_d_with_pump_and_harmonic_polarised_alike_pm_per_V": null}, "ground_state": {"method": "r²SCAN+rVV10", "program": "dft", "energy_above_hull_meV_per_atom": 21, "magnetic_order": "none"}, "notes_on_the_results": {"notes": ["This run failed a check, so its figures are only in these notes, as calculated, and aren't given as values. In r²SCAN+rVV10 the gap is only 0.11 eV, under our limit of 0.3 eV, below which a response of third order may be far off. In r²SCAN+rVV10 the least direct gap is only 0.11 eV, under our limit of 0.7 eV, below which a response of third order depends strongly on the gap, and may not be converged.", "d = χ⁽²⁾/2 in pm/V, with x, y and z along a, b and c: d₃₁ = +124, d₁₄ = −112, and symmetry gives the rest.", "Kurtz and Perry's root mean square over orientations, as for a powder, is 141 pm/V. With the pump and its harmonic polarised alike, d reaches 193 pm/V, at θ = 55° from z and φ = −21° from x.", "The electrons' refractive index at low frequency is 3.514 for light polarised across c and 3.511 along it. Miller's ratio, the powder's d over the cube of the mean susceptibility of 11.3, is 0.097 pm/V. The run bounds its own numerical error at 0.34 pm/V in an entry of d."]}, "run_times": {"this_property": ["r²SCAN DFPT Raman tensors and χ⁽²⁾ with their ground state (8 atoms, 4×4×4 k-mesh, 13×13×13 k-mesh for the density and further k-points of its own for the field's response): 28 min on 16 vCPUs (AMD EPYC)."]}}